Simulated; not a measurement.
{"formula": "FeCo5Al6", "space_group": "Cmmm", "property": "surface energy and work function", "of": {"face": "(0 1 0)", "termination": "Co2Al2, with FeCoAl2 at 2.00 Å beneath it as cut"}, "method": {"name": "r²SCAN on a slab", "program": "dft", "known_error": "In our r²SCAN tests on four faces of Fe and Ni, work functions were 0.25 to 1.0 eV too low, and Fe's mean surface energy matched measurement; other magnets' are untested."}, "notes": ["The slab was started in the crystal's magnetic order, and no other was tried at the face.", "The surface stress is rough: in our test on one face of a metal, it went from 0.8 to 1.9 N/m with the mesh and the thickness.", "The cut breaks 35.4 Co–Al (2.44 to 2.45 Å), 17.7 Al–Al (2.84 Å) and 17.7 Co–Co (2.80 to 2.81 Å) bonds per nm², for the two new faces together.", "The slab is bare and stoichiometric. A learned potential (PET-OMat) chose its cut and starting positions, from which r²SCAN relaxed it. A reconstruction may have been missed, and no other thickness was tried.", "The remaining notes are on the crystal's structure and ground state.", "r²SCAN puts the magnetic metals Cr, Fe and Co too low in energy beside many of their compounds, so one that has been made can seem unstable, most of all where that element is among its competing phases."], "caution": "Some of these results are doubtful; see the notes after them.", "structure": {"cell": {"a": 3.995, "b": 11.985, "c": 5.653}, "sites": [["Fe", "2a", 0, 0, 0], ["Co", "2d", 0, 0, 0.5], ["Co", "4i", 0, 0.3319, 0], ["Co", "4j", 0, 0.3323, 0.5], ["Al", "4l", 0, 0.5, 0.2474], ["Al", "8n", 0, 0.1656, 0.2482]], "relaxed_in": "r²SCAN", "starting_structure": "a calculated one from the Alexandria database", "slab": {"atoms": 24, "thickness_A": 12.0, "surface_cell": {"a": 3.99, "b": 5.65, "gamma": 90.0}}}, "values": {"surface_energy_J_per_m2": 2.47, "work_function_eV": 4.95, "tensile_surface_stress_averaged_over_directions_N_per_m": 1.1, "outer_atoms_move_out_from_slab_middle_A": {"Al": 0.05, "Co": -0.01}}, "ground_state": {"method": "r²SCAN", "program": "dft", "energy_above_hull_meV_per_atom": 9, "magnetic_order": "ferrimagnetic", "kind_of_order_is_decided_in_this_method": false}, "notes_on_the_results": {"notes": ["Those differ slightly, which adds to the error of any difference between the runs, and can by itself fail a check.", "The remaining notes are on the crystal's structure and ground state.", "The magnetic order is undecided, since the lowest states are too close to rank with confidence. DFT often gives a metal weak moments that the real one lacks, so this one's may not be real."]}, "run_times": {"this_property": ["The learned potential PET-OMat, first guess at the structure, which DFT may not use (12 atoms): 8 s on 4 vCPUs (AMD EPYC).", "The learned potential PET-OMat, screening and relaxations of candidate slabs, 4 runs: from 21 s (at most 96 atoms, 1 face) to 4.2 min (at most 96 atoms, 13 faces) on 16 vCPUs (AMD EPYC), summing to 6.4 min.", "r²SCAN relaxation in a fixed cell, 4 runs (spin-polarised, cell with vacuum): from 55 s (24 atoms, 70 k-points, 5 steps) to 6.1 min (72 atoms, 28 k-points, 8 steps) on 16 vCPUs (AMD EPYC), summing to 11 min.", "r²SCAN single point, 7 runs (spin-polarised): from 51 s (12 atoms, 2,352 k-points) to 4.6 min (12 atoms, 1,650 k-points) on 16 vCPUs (AMD EPYC), summing to 15 min.", "r²SCAN single point (24 atoms, 196 k-points, spin-polarised, cell with vacuum): 5.0 min on 16 vCPUs (AMD EPYC).", "Together these used 9.9 vCPU-hours.", "These runs were for 4 cuts of its faces together."]}}